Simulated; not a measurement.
{"formula": "Sr2Hf3O8", "space_group": "C2/m", "property": "Seebeck coefficient against doping and temperature", "of": {"carriers": "holes"}, "method": {"name": "Boltzmann equation at a constant relaxation time, on HSE06's bands with spin–orbit coupling, as our own script fitted them to its levels and r²SCAN's", "program": "The DFT code and BoltzTraP2 26.3.1"}, "notes": ["BoltzTraP2 interpolated the bands from 329 k-points that symmetry leaves distinct, and misses further points near the edges by about 1 meV.", "Each mass is that of one parabolic band with as many holes and the same conductivity or Seebeck coefficient.", "The values without an axis are for grains of all orientations side by side. In so low a symmetry the axes are the conductivity's principal ones, which are found anew at each doping and temperature.", "While one sign of carrier conducts, the coefficient depends on how the relaxation time changes with energy, and not on its length. The second set of values has scattering in proportion to the density of states, which in doped crystals missed measurements by more, nearly always falling short, and sometimes had the wrong sign.", "Doping only moves the Fermi level in the static crystal's bands, which is crude at 10²¹ per cm³. Phonon drag and polarons are left out, and whether the crystal can be so doped or so heated isn't calculated.", "The remaining notes are on the crystal's structure and ground state.", "The gap in r²SCAN is typically 20 to 30% too narrow, by our tests."], "caution": "Some of these results are doubtful; see the notes after them.", "structure": {"cell": {"a": 11.859, "b": 6.515, "c": 5.451, "beta": 110.71}, "sites": [["Sr", "4i", 0.2798, 0, 0.8409], ["Hf", "2a", 0, 0, 0], ["Hf", "4h", 0, 0.2629, 0.5], ["O", "4i", 0.0961, 0, 0.4071], ["O", "4i", 0.3969, 0, 0.5445], ["O", "8j", 0.1027, 0.2169, 0.8912]], "relaxed_in": "r²SCAN", "starting_structure": "a calculated one from the Alexandria database"}, "values": {"net_doping_per_cm3": [1e+18, 1e+19, 1e+20, 1e+21], "seebeck_coefficient_microvolt_per_K": {"300 K": [696, 498, 301, 119], "600 K": [778, 580, 382, 190], "900 K": [832, 633, 435, 241]}, "seebeck_coefficient_with_scattering_by_density_of_states_microvolt_per_K": {"300 K": [645, 447, 250, 64], "600 K": [724, 525, 327, 133], "900 K": [777, 579, 381, 185]}, "seebeck_coefficient_by_axis_microvolt_per_K": {"best conducting": {"300 K": [692, 494, 297, 112], "600 K": [766, 567, 369, 175], "900 K": [813, 614, 416, 220]}, "second": {"300 K": [692, 494, 296, 111], "600 K": [780, 582, 384, 196], "900 K": [847, 648, 451, 259]}, "third": {"300 K": [726, 528, 332, 158], "600 K": [816, 618, 420, 226], "900 K": [859, 661, 463, 267]}}, "conductivity_over_relaxation_time_1e18_per_ohm_m_s": {"300 K": [0.0091, 0.091, 0.9, 7.6], "600 K": [0.0056, 0.056, 0.55, 4.9], "900 K": [0.0037, 0.037, 0.37, 3.4]}, "conductivity_over_relaxation_time_by_axis_1e18_per_ohm_m_s": {"best conducting": {"300 K": [0.016, 0.16, 1.6, 13], "600 K": [0.0095, 0.095, 0.93, 8.0], "900 K": [0.0059, 0.059, 0.58, 5.2]}, "second": {"300 K": [0.0073, 0.073, 0.72, 5.9], "600 K": [0.0044, 0.044, 0.43, 3.8], "900 K": [0.003, 0.03, 0.3, 2.8]}, "third": {"300 K": [0.0036, 0.036, 0.36, 3.6], "600 K": [0.003, 0.03, 0.3, 2.8], "900 K": [0.0023, 0.023, 0.23, 2.2]}}, "fermi_level_below_the_valence_band_top_eV": {"300 K": [-0.15, -0.09, -0.03, 0.05], "600 K": [-0.37, -0.25, -0.13, 0.0], "900 K": [-0.61, -0.43, -0.25, -0.07]}, "conductivity_mass_in_electron_masses": {"300 K": [3.1, 3.1, 3.1, 3.7], "600 K": [5.0, 5.0, 5.1, 5.8], "900 K": [7.5, 7.5, 7.6, 8.3]}, "seebeck_mass_in_electron_masses": {"300 K": [4.8, 4.8, 4.8, 4.5], "600 K": [4.5, 4.5, 4.5, 4.4], "900 K": [4.6, 4.6, 4.6, 4.5]}, "highest_power_factor_over_relaxation_time_1e10_W_per_m_K2_s": {"300 K": 12, "600 K": 18, "900 K": 20}, "doping_at_that_power_factor_per_cm3": {"300 K": 5e+20, "600 K": 1e+21, "900 K": 1e+21}, "seebeck_coefficient_at_that_power_factor_microvolt_per_K": {"300 K": 170, "600 K": 190, "900 K": 241}, "gap_of_these_bands_eV": 5.95}, "ground_state": {"method": "r²SCAN", "program": "dft", "energy_above_hull_meV_per_atom": 69, "magnetic_order": "none"}, "notes_on_the_results": {"notes": ["The bands are r²SCAN's, corrected by a fit to HSE06's own levels at 39 k-points. Near the edges the fit misses a point that is left out of it by about 4 meV, on average.", "The bands have a gap of 5.95 eV, against a gap of 4.85 eV in r²SCAN with spin–orbit coupling.", "Within 0.3 eV of their top, the valence bands have maxima at a point near k = (0.04, 0.49, −0.47) (2 valleys), at a point near k = (0, 0.64, 0) (2 valleys, 0.05 eV lower), at a point near k = (0.42, 0, −0.37) (2 valleys, 0.12 eV lower), at a point near k = (0.99, 0.32, −0.5) (2 valleys, 0.18 eV lower) and further off at other points. Here k is in the reciprocal axes of the conventional cell. Valleys with a barrier of under 15 meV between them count as one.", "The highest power factor is sought among the dopings of 10¹⁷ to 10²¹ per cm³ that give the coefficient the carriers' own sign, and leave the Fermi level within 0.5 eV of the gap. At 600 and 900 K it is still rising at one of those limits."], "on_the_method": {"known_error": "In our only tests with gaps over 1 eV in r²SCAN, on three oxides and TiCoSb, whose gaps reach 2.2 eV, it fell short of all 14 measured coefficients, typically by a third."}}, "run_times": {"this_property": ["r²SCAN+SOC single point with band energies, 8 runs (13 atoms, 48 k-points): from 11 s (bands at 14 k-points) to 30 s (bands at 78 k-points) on 16 vCPUs (AMD EPYC), summing to 2.6 min.", "Gaussian-process model of a hybrid's correction to the bands, 3 runs: 2 to 3 s each on 4 vCPUs (AMD EPYC), summing to 7 s.", "HSE06+SOC single point with band energies, 3 runs (13 atoms, 24 k-points, light settings): from 1.9 min (bands at 9 k-points) to 2.1 min (bands at 12 k-points) on 16 vCPUs (AMD EPYC), summing to 5.9 min.", "BoltzTraP2, band interpolation and Boltzmann transport (13 atoms, 13 bands, 329 irreducible k-points): 10 s on 4 vCPUs (AMD EPYC).", "BoltzTraP2, band interpolation and search for valleys (13 atoms, 13 bands, 329 irreducible k-points): 5 s on 4 vCPUs (AMD EPYC).", "Together these used 2.3 vCPU-hours."]}}